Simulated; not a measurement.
{"material": "K₀.₅Na₀.₅TaO₃/KNbO₃ on K₀.₅Na₀.₅TaO₃(001)", "family": "junctions of perovskite oxides", "design": {"substrate": "K0.5Na0.5TaO3", "face": "001", "first": "K0.5Na0.5TaO3", "second": "KNbO3"}, "junction": "K₀.₅Na₀.₅TaO₃/KNbO₃ on K₀.₅Na₀.₅TaO₃(001)", "structure": "perovskite", "substrate": "K₀.₅Na₀.₅TaO₃", "face": "(001)", "method": {"program": "dft", "version": "0.2.0 for most permittivities and relaxations of superlattices", "settings": "PAW at 520 eV. Each layer is relaxed in r²SCAN as a strained bulk crystal. Its band edges are those of a dielectric-dependent hybrid, which is PBE0 with its share of exact exchange set once to the inverse of the layer's electronic permittivity in r²SCAN. r²SCAN adds the shifts from a finer k-mesh and from spin–orbit coupling. The potentials at the atoms of an r²SCAN superlattice line up the two layers, whose middles are held while the interfaces relax, and the barriers are the mean of its two interfaces'."}, "check_against_measurements": {"summary": "The barrier for holes was compared with five measured junctions (Schafranek et al., 2011; Treske et al., 2015; Baniecki et al., 2017; Kim et al., 2019; Hoffmann et al., 2026), which are too few for a verdict. Two of the five are photoemission values that their authors think 0.3 and 0.4 eV too small, and two more junctions were left out since laboratories disagree. Its mean error was 0.58 eV in a value, more than the measured values' mean size of 0.34 eV, and 0.43 eV in a change between two junctions, which beats predicting no change (0.73 eV) only through one of the five. Two barriers calculated as 1.1 eV were measured as 0.16 and 0.30 eV, and one calculated as −0.54 eV as 0.15 eV. HSE06, which hadn't been chosen beforehand, did better on the same five, with 0.37 eV in a value and 0.16 eV in a change. The barrier for electrons did worse than predicting no change, with a mean error of 1.2 eV on six junctions, whose values were derived from valence offsets and gaps, or from tunnelling fits that their authors call underestimates (Kim et al., 2017 and 2019; Cho et al., 2021). Alloys and the gaps are unchecked.", "properties": {"barrier for holes": {"bar": "missed, with too few cases, an error in a change of 0.43 eV, against a bar of 0.35 and 0.73 for predicting no change, and an error in a value of 0.58 eV, against a bar of 0.17", "least_change_taken_as_resolved": "0.75 eV"}}, "failed": {"barrier for electrons": "an error in a change of 0.83 eV, against a bar of 0.13 and 0.27 for predicting no change"}}, "warnings": "An alloy is one small ordered cell, the interfaces are undoped, and the atoms don't vibrate. Whether a layer could be grown, or would relax its strain, separate or take another structure, is untested. Each bulk layer keeps a centre of inversion, so a ferroelectric is calculated unpolarised. The superlattice's free planes can polarise. In five junctions with a titanate, barring their moves in the plane changed the r²SCAN line-up by up to 0.05 eV. Relaxed in the DFT code's r²SCAN, eleven alloys' lattice constants lay from 0.1% below to 0.8% above the interpolated ones, so an alloy's strains can be out by that much. Two B cations in equal amounts are in rock-salt order, whose gap may be far from a random alloy's. The layers share an AO plane at one interface and a BO₂ plane at the other, and the barriers are the mean of the two. Those planes leave no charge even where the cations' valences differ, so any electron gas is left out.", "definitions": "The barrier for electrons is the second layer's conduction edge less the first's, and that for holes is the first's valence edge less the second's. Of the four methods, the last is the result, and the only one that the check against measurements speaks of. The substrate only sets the lattice in the plane. Strain is positive under tension, against a lattice that in an alloy is interpolated linearly between calculated ones.", "barriers_from_the_first_layer_into_the_second_eV": {"r²SCAN": {"electrons": -0.749, "holes": -0.001}, "HSE06": {"electrons": -0.831, "holes": 0.012}, "dielectric-dependent hybrid": {"electrons": -0.906, "holes": -0.181}, "that hybrid with spin–orbit coupling": {"electrons": -0.802, "holes": -0.188}}, "calculated_alignment": "straddling (type I)", "layers": [{"material": "K₀.₅Na₀.₅TaO₃", "is_an_ordered_model_of_an_alloy": true, "strains_along_the_cell_vectors_in_the_plane_percent": [0.0, 0.0], "principal_strains_in_the_plane_percent": [0.0, 0.0], "strain_along_the_growth_percent": 1.03, "mean_bonds_A": {"Ta–O": 1.976}, "mean_B_O_B_angles_degrees": {"in the plane": 176.8, "across the plane": 177.8}, "electronic_permittivity_r2scan": 4.76, "share_of_exact_exchange": 0.21, "orbitals_of_the_edges_r2scan": {"valence": {"O 2p": 1.0}, "conduction": {"Ta 5d": 0.999}}, "gap_eV": {"r²SCAN": 2.736, "HSE06": 3.693, "dielectric-dependent hybrid": 4.089, "that hybrid with spin–orbit coupling": 3.946}, "structure_before_relaxing_A": {"symbols": ["O", "O", "O", "O", "O", "O", "O", "O", "O", "O", "O", "O", "Ta", "Ta", "Ta", "Ta", "K", "Na", "K", "Na"], "cell": [[5.567, 0.0, 0.0], [0.0, 5.567, 0.0], [0.0, 0.0, 7.873]], "positions": [[1.252575, 1.530925, -0.196823], [4.036075, 1.252575, 0.196823], [1.530925, 4.314425, -0.196823], [4.314425, 4.036075, 0.196823], [0.278353, 0.0, 1.96825], [2.505147, 2.7835, 1.96825], [1.252575, 1.530925, 4.133323], [4.036075, 1.252575, 3.739677], [1.530925, 4.314425, 4.133323], [4.314425, 4.036075, 3.739677], [-0.278353, 0.0, 5.90475], [3.061853, 2.7835, 5.90475], [0.0, 0.0, 0.0], [2.7835, 2.7835, 0.0], [0.0, 0.0, 3.9365], [2.7835, 2.7835, 3.9365], [2.7835, 0.0, 1.96825], [0.0, 2.7835, 1.96825], [2.7835, 0.0, 5.90475], [0.0, 2.7835, 5.90475]]}, "structure_after_relaxing_A": {"symbols": ["O", "O", "O", "O", "O", "O", "O", "O", "O", "O", "O", "O", "Ta", "Ta", "Ta", "Ta", "K", "Na", "K", "Na"], "cell": [[5.567, 0.0, 0.0], [0.0, 5.567, 0.0], [0.0, 0.0, 7.953786]], "positions": [[1.34385, 1.43965, 7.916644], [4.151273, 1.36775, -0.00194], [1.415727, 4.19925, 7.955727], [4.22315, 4.12735, 0.037143], [0.020175, 0.032599, 1.988447], [2.753797, 2.760869, 1.988447], [1.34385, 1.43965, 4.014036], [4.151273, 1.36775, 3.978834], [1.415727, 4.19925, 3.974953], [4.22315, 4.12735, 3.93975], [5.546825, -0.032599, 5.96534], [2.813203, 2.806131, 5.96534], [-0.0, 0.0, 0.0], [2.7835, 2.7835, 0.0], [-0.0, 0.0, 3.976893], [2.7835, 2.7835, 3.976893], [2.786238, -0.002711, 1.988447], [0.003369, 2.779999, 1.988447], [2.780762, 0.002711, 5.96534], [-0.003369, 2.787001, 5.96534]]}}, {"material": "KNbO₃", "is_an_ordered_model_of_an_alloy": false, "strains_along_the_cell_vectors_in_the_plane_percent": [-1.5, -1.5], "principal_strains_in_the_plane_percent": [-1.5, -1.5], "strain_along_the_growth_percent": 0.59, "mean_bonds_A": {"Nb–O": 1.982}, "mean_B_O_B_angles_degrees": {"in the plane": 179.9, "across the plane": 179.9}, "electronic_permittivity_r2scan": 5.66, "share_of_exact_exchange": 0.177, "orbitals_of_the_edges_r2scan": {"valence": {"O 2p": 1.0}, "conduction": {"Nb 4d": 1.0}}, "gap_eV": {"r²SCAN": 1.985, "HSE06": 2.874, "dielectric-dependent hybrid": 3.001, "that hybrid with spin–orbit coupling": 2.956}, "structure_before_relaxing_A": {"symbols": ["O", "O", "O", "O", "O", "O", "O", "O", "O", "O", "O", "O", "Nb", "Nb", "Nb", "Nb", "K", "K", "K", "K"], "cell": [[5.567, 0.0, 0.0], [0.0, 5.567, 0.0], [0.0, 0.0, 8.064994]], "positions": [[1.252575, 1.530925, -0.201653], [4.036075, 1.252575, 0.201653], [1.530925, 4.314425, -0.201653], [4.314425, 4.036075, 0.201653], [0.27831, 0.0, 2.016248], [2.50519, 2.7835, 2.016248], [1.252575, 1.530925, 4.23415], [4.036075, 1.252575, 3.830843], [1.530925, 4.314425, 4.23415], [4.314425, 4.036075, 3.830843], [-0.27831, 0.0, 6.048745], [3.06181, 2.7835, 6.048745], [0.0, 0.0, 0.0], [2.7835, 2.7835, 0.0], [0.0, 0.0, 4.032497], [2.7835, 2.7835, 4.032497], [2.7835, 0.0, 2.016248], [0.0, 2.7835, 2.016248], [2.7835, 0.0, 6.048745], [0.0, 2.7835, 6.048745]]}, "structure_after_relaxing_A": {"symbols": ["O", "O", "O", "O", "O", "O", "O", "O", "O", "O", "O", "O", "Nb", "Nb", "Nb", "Nb", "K", "K", "K", "K"], "cell": [[5.567, 0.0, 0.0], [0.0, 5.567, 0.0], [0.0, 0.0, 8.039126]], "positions": [[1.390436, 1.39305, 8.038297], [4.173936, 1.39045, 0.000829], [1.393064, 4.17655, 8.038297], [4.176564, 4.17395, 0.000829], [0.000882, 0.000105, 2.009781], [2.782618, 2.783605, 2.009781], [1.390436, 1.39305, 4.020391], [4.173936, 1.39045, 4.018734], [1.393064, 4.17655, 4.020391], [4.176564, 4.17395, 4.018734], [5.566118, -0.000105, 6.029344], [2.784382, 2.783395, 6.029344], [0.0, -0.0, -0.0], [2.7835, 2.7835, -0.0], [0.0, -0.0, 4.019563], [2.7835, 2.7835, 4.019563], [2.783458, -8e-05, 2.009781], [4.2e-05, 2.78342, 2.009781], [2.783542, 8e-05, 6.029344], [-4.2e-05, 2.78358, 6.029344]]}}], "superlattice": {"thicknesses_A": {"K₀.₅Na₀.₅TaO₃": 21.9, "KNbO₃": 26.1}, "atoms_held": [1, 3, 6, 8, 11, 14, 17, 20, 23, 26, 29, 31, 34, 36, 39, 42, 45, 48, 51, 53, 56, 59, 63, 66, 70, 73, 76, 79, 82, 85, 89, 92, 95, 98, 102, 105, 108, 111, 115, 118], "structure_before_relaxing_A": {"symbols": ["O", "O", "O", "O", "O", "O", "O", "O", "O", "O", "O", "O", "O", "O", "O", "O", "O", "O", "O", "O", "O", "O", "O", "O", "O", "O", "O", "O", "O", "O", "O", "O", "O", "Ta", "Ta", "Ta", "Ta", "Ta", "Ta", "Ta", "Ta", "Ta", "Ta", "Ta", "K", "K", "K", "Na", "Na", "Na", "K", "K", "Na", "Na", "Na", "O", "O", "O", "O", "O", "O", "O", "O", "O", "O", "O", "O", "O", "O", "O", "O", "O", "O", "O", "O", "O", "O", "O", "O", "O", "O", "O", "O", "O", "O", "O", "O", "O", "O", "O", "O", "O", "O", "O", "Nb", "Nb", "Nb", "Nb", "Nb", "Nb", "Nb", "Nb", "Nb", "Nb", "Nb", "Nb", "Nb", "K", "K", "K", "K", "K", "K", "K", "K", "K", "K", "K", "K", "K"], "cell": [[5.567, 0.0, 0.0], [0.0, 5.567, 0.0], [0.0, 0.0, 48.000071]], "positions": [[1.34385, 1.43965, 47.962929], [1.34385, 1.43965, 7.916644], [1.34385, 1.43965, 15.87043], [4.151273, 1.36775, 7.951846], [4.151273, 1.36775, 15.905632], [1.415727, 4.19925, 0.001941], [1.415727, 4.19925, 7.955727], [1.415727, 4.19925, 15.909513], [4.22315, 4.12735, 7.990929], [4.22315, 4.12735, 15.944715], [0.020175, 0.032599, 1.988447], [0.020175, 0.032599, 9.942233], [0.020175, 0.032599, 17.896019], [2.753797, 2.760869, 1.988447], [2.753797, 2.760869, 9.942233], [2.753797, 2.760869, 17.896019], [1.34385, 1.43965, 4.014036], [1.34385, 1.43965, 11.967822], [1.34385, 1.43965, 19.921608], [4.151273, 1.36775, 3.978834], [4.151273, 1.36775, 11.93262], [4.151273, 1.36775, 19.886406], [1.415727, 4.19925, 3.974953], [1.415727, 4.19925, 11.928739], [1.415727, 4.19925, 19.882525], [4.22315, 4.12735, 3.93975], [4.22315, 4.12735, 11.893536], [4.22315, 4.12735, 19.847322], [5.546825, 5.534401, 5.96534], [5.546825, 5.534401, 13.919126], [2.813203, 2.806131, 5.96534], [2.813203, 2.806131, 13.919126], [2.813203, 2.806131, 21.872912], [0.0, 0.0, -0.0], [0.0, 0.0, 7.953786], [0.0, 0.0, 15.907572], [2.7835, 2.7835, 7.953786], [2.7835, 2.7835, 15.907572], [0.0, 0.0, 3.976893], [0.0, 0.0, 11.930679], [0.0, 0.0, 19.884465], [2.7835, 2.7835, 3.976893], [2.7835, 2.7835, 11.930679], [2.7835, 2.7835, 19.884465], [2.786238, 5.564289, 1.988447], [2.786238, 5.564289, 9.942233], [2.786238, 5.564289, 17.896019], [0.003369, 2.779999, 1.988447], [0.003369, 2.779999, 9.942233], [0.003369, 2.779999, 17.896019], [2.780762, 0.002711, 5.96534], [2.780762, 0.002711, 13.919126], [5.563631, 2.787001, 5.96534], [5.563631, 2.787001, 13.919126], [5.563631, 2.787001, 21.872912], [1.390436, 1.39305, 23.881864], [1.390436, 1.39305, 31.92099], [1.390436, 1.39305, 39.960116], [4.173936, 1.39045, 23.883522], [4.173936, 1.39045, 31.922648], [4.173936, 1.39045, 39.961774], [4.173936, 1.39045, 0.000829], [1.393064, 4.17655, 23.881864], [1.393064, 4.17655, 31.92099], [1.393064, 4.17655, 39.960116], [4.176564, 4.17395, 23.883522], [4.176564, 4.17395, 31.922648], [4.176564, 4.17395, 39.961774], [4.176564, 4.17395, 0.000829], [0.000882, 0.000105, 25.892474], [0.000882, 0.000105, 33.9316], [0.000882, 0.000105, 41.970726], [2.782618, 2.783605, 25.892474], [2.782618, 2.783605, 33.9316], [2.782618, 2.783605, 41.970726], [1.390436, 1.39305, 27.903084], [1.390436, 1.39305, 35.94221], [1.390436, 1.39305, 43.981336], [4.173936, 1.39045, 27.901427], [4.173936, 1.39045, 35.940553], [4.173936, 1.39045, 43.979679], [1.393064, 4.17655, 27.903084], [1.393064, 4.17655, 35.94221], [1.393064, 4.17655, 43.981336], [4.176564, 4.17395, 27.901427], [4.176564, 4.17395, 35.940553], [4.176564, 4.17395, 43.979679], [5.566118, 5.566895, 21.872911], [5.566118, 5.566895, 29.912037], [5.566118, 5.566895, 37.951163], [5.566118, 5.566895, 45.990289], [2.784382, 2.783395, 29.912037], [2.784382, 2.783395, 37.951163], [2.784382, 2.783395, 45.990289], [0.0, 0.0, 23.882693], [0.0, 0.0, 31.921819], [0.0, 0.0, 39.960945], [2.7835, 2.7835, 23.882693], [2.7835, 2.7835, 31.921819], [2.7835, 2.7835, 39.960945], [2.7835, 2.7835, 0.0], [0.0, 0.0, 27.902256], [0.0, 0.0, 35.941382], [0.0, 0.0, 43.980508], [2.7835, 2.7835, 27.902256], [2.7835, 2.7835, 35.941382], [2.7835, 2.7835, 43.980508], [2.783458, 5.56692, 25.892474], [2.783458, 5.56692, 33.9316], [2.783458, 5.56692, 41.970726], [4.2e-05, 2.78342, 25.892474], [4.2e-05, 2.78342, 33.9316], [4.2e-05, 2.78342, 41.970726], [2.783542, 8e-05, 21.872911], [2.783542, 8e-05, 29.912037], [2.783542, 8e-05, 37.951163], [2.783542, 8e-05, 45.990289], [5.566958, 2.78358, 29.912037], [5.566958, 2.78358, 37.951163], [5.566958, 2.78358, 45.990289]]}, "structure_after_relaxing_A": {"symbols": ["O", "O", "O", "O", "O", "O", "O", "O", "O", "O", "O", "O", "O", "O", "O", "O", "O", "O", "O", "O", "O", "O", "O", "O", "O", "O", "O", "O", "O", "O", "O", "O", "O", "Ta", "Ta", "Ta", "Ta", "Ta", "Ta", "Ta", "Ta", "Ta", "Ta", "Ta", "K", "K", "K", "Na", "Na", "Na", "K", "K", "Na", "Na", "Na", "O", "O", "O", "O", "O", "O", "O", "O", "O", "O", "O", "O", "O", "O", "O", "O", "O", "O", "O", "O", "O", "O", "O", "O", "O", "O", "O", "O", "O", "O", "O", "O", "O", "O", "O", "O", "O", "O", "O", "Nb", "Nb", "Nb", "Nb", "Nb", "Nb", "Nb", "Nb", "Nb", "Nb", "Nb", "Nb", "Nb", "K", "K", "K", "K", "K", "K", "K", "K", "K", "K", "K", "K", "K"], "cell": [[5.567, 0.0, 0.0], [0.0, 5.567, 0.0], [0.0, 0.0, 48.000071]], "positions": [[1.386182, 1.399191, 47.998461], [1.34385, 1.43965, 7.916644], [1.345918, 1.436703, 15.876713], [4.151273, 1.36775, 7.951846], [4.153352, 1.369011, 15.907521], [1.387586, 4.171579, 0.008898], [1.415727, 4.19925, 7.955727], [1.413713, 4.196377, 15.910218], [4.22315, 4.12735, 7.990929], [4.220741, 4.128873, 15.941321], [0.010545, 0.016194, 1.986355], [0.020175, 0.032599, 9.942233], [0.013783, 0.022453, 17.899271], [2.771023, 2.773464, 1.989486], [2.753797, 2.760869, 9.942233], [2.761693, 2.766807, 17.899275], [1.343903, 1.440079, 4.001346], [1.34385, 1.43965, 11.967822], [1.341106, 1.439951, 19.91178], [4.152414, 1.36608, 3.977134], [4.151273, 1.36775, 11.93262], [4.14882, 1.365925, 19.892184], [1.418129, 4.199224, 3.974616], [1.415727, 4.19925, 11.928739], [1.415682, 4.199789, 19.890313], [4.225919, 4.125491, 3.951495], [4.22315, 4.12735, 11.893536], [4.22277, 4.125308, 19.868917], [5.550829, 5.539812, 5.964615], [5.546825, 5.534401, 13.919126], [2.808832, 2.801856, 5.965543], [2.813203, 2.806131, 13.919126], [2.794325, 2.791435, 21.880045], [0.002937, -0.001738, -0.001338], [0.0, 0.0, 7.953786], [-0.000559, -0.001557, 15.909566], [2.7835, 2.7835, 7.953786], [2.783997, 2.783232, 15.90957], [0.001076, -0.002123, 3.976407], [0.0, 0.0, 11.930679], [-0.00121, -0.001069, 19.890552], [2.785962, 2.783081, 3.977172], [2.7835, 2.7835, 11.930679], [2.78105, 2.781412, 19.890587], [2.786211, 5.565279, 1.984202], [2.786238, 5.564289, 9.942233], [2.784188, 5.564224, 17.900012], [0.004072, 2.777175, 1.994879], [0.003369, 2.779999, 9.942233], [0.001486, 2.777441, 17.899825], [2.782329, 0.001307, 5.964898], [2.780762, 0.002711, 13.919126], [5.565588, 2.7843, 5.966654], [5.563631, 2.787001, 13.919126], [5.563311, 2.782338, 21.879068], [1.385446, 1.395863, 23.853948], [1.390436, 1.39305, 31.92099], [1.391915, 1.39181, 39.96001], [4.183045, 1.399415, 23.862094], [4.173936, 1.39045, 31.922648], [4.1755, 1.39189, 39.961053], [4.18271, 1.399012, 0.008038], [1.382682, 4.166059, 23.863003], [1.393064, 4.17655, 31.92099], [1.391863, 4.175372, 39.960435], [4.177021, 4.1713, 23.871992], [4.176564, 4.17395, 31.922648], [4.175416, 4.175447, 39.961517], [4.182553, 4.170513, 0.018793], [0.002268, 0.001705, 25.885616], [0.000882, 0.000105, 33.9316], [0.001194, 0.000986, 41.971107], [2.780335, 2.779499, 25.885586], [2.782618, 2.783605, 33.9316], [2.782969, 2.783059, 41.970158], [1.391449, 1.390957, 27.899167], [1.390436, 1.39305, 35.94221], [1.392431, 1.391579, 43.982424], [4.17473, 1.390914, 27.896802], [4.173936, 1.39045, 35.940553], [4.176033, 1.391956, 43.979956], [1.391514, 4.174684, 27.897104], [1.393064, 4.17655, 35.94221], [1.392061, 4.175802, 43.980047], [4.174695, 4.174707, 27.89481], [4.176564, 4.17395, 35.940553], [4.175764, 4.176076, 43.97766], [5.557743, 5.552544, 21.880043], [5.565845, 5.566216, 29.909309], [5.566118, 5.566895, 37.951163], [5.564429, 5.564829, 45.992344], [2.784333, 2.783612, 29.909304], [2.784382, 2.783395, 37.951163], [2.787048, 2.787399, 45.987475], [-0.002123, -0.002297, 23.873968], [0.0, 0.0, 31.921819], [0.000171, 0.000183, 39.961518], [2.782331, 2.782485, 23.873985], [2.7835, 2.7835, 31.921819], [2.783663, 2.783579, 39.961145], [2.785273, 2.780526, -0.000871], [-0.0003, -0.00056, 27.89798], [0.0, 0.0, 35.941382], [0.000399, 0.000142, 43.981046], [2.782936, 2.782578, 27.898003], [2.7835, 2.7835, 35.941382], [2.784233, 2.783975, 43.980506], [2.782549, 5.565865, 25.883489], [2.783458, 5.56692, 33.9316], [2.783847, 5.567237, 41.970455], [-0.00099, 2.782386, 25.88148], [4.2e-05, 2.78342, 33.9316], [0.000384, 2.783718, 41.970646], [2.781246, -0.000839, 21.8876], [2.783311, -0.000396, 29.909435], [2.783542, 8e-05, 37.951163], [2.784747, -0.000525, 45.988019], [5.566797, 2.783189, 29.909258], [5.566958, 2.78358, 37.951163], [5.568249, 2.78307, 45.990189]]}}, "run_times": ["r²SCAN relaxation of a strained layer in the DFT code, 4 runs (20 atoms): 15 to 35 s each on 16 vCPUs (AMD EPYC).", "r²SCAN bands and permittivity of a strained layer in the DFT code, 2 runs (20 atoms): 63 to 97 s each on 16 vCPUs (AMD EPYC).", "r²SCAN, HSE06, dielectric-dependent hybrid and spin–orbit levels of a strained layer in the DFT code, 2 runs (20 atoms): 114 to 129 s each on 16 vCPUs (AMD EPYC, Intel Xeon).", "r²SCAN relaxation of the superlattice (120 atoms): 219 s on 16 vCPUs (AMD EPYC)."]}